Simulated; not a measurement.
{"formula": "ZrCoRuSi2", "space_group": "I-4m2", "property": "relaxed structure and formation energy", "method": {"name": "r²SCAN", "program": "dft", "known_error": "On alloys and other crystals with few anions or none in our tests, it missed measured formation enthalpies by 0.05 eV per atom and volumes by 1.5% on average. Its competing phases and elements may have used any of our builds. Put on one zero, their energies agreed within 0.13 meV per atom in nine of ten, but about one magnetic run in fifty ended in another state."}, "notes": ["A learned potential took the relaxation's first steps, and DFT finished it. No distortion of lower symmetry was looked for, except any that an order of spins or orbitals brings, so the crystal may be unstable against one.", "The hull is built from a list of measured and predicted phases of these elements, in the same method. Most of those were relaxed by a learned potential and then loosely by DFT, which in a few left the potential's cell as it was.", "In our tests the cohesive energies of 22 transition metals missed by 0.4 eV per atom on average, and a compound carries its elements' errors in proportion.", "The states at the Fermi level are averaged over about 0.1 eV.", "Our list of phases has no other structure of this formula, so none was compared.", "r²SCAN puts the magnetic metals Cr, Fe and Co too low in energy beside many of their compounds, so one that has been made can seem unstable, most of all where that element is among its competing phases. In our tests, the formation energies of CoSb, Co₂P, Zr₂Co, HfCo₂, FeGe, FeSi and Cr₃Si lay about 0.1 to 0.2 eV per atom above measured ones, but those of Pt's alloys with Cr or Fe (CrPt₃, FePt, FePt₃ and Fe₃Pt) lay about as far below."], "structure": {"cell": {"a": 3.885, "c": 9.571}, "sites": [["Zr", "2a", 0, 0, 0], ["Co", "2c", 0, 0.5, 0.25], ["Ru", "2d", 0, 0.5, 0.75], ["Si", "4e", 0, 0, 0.3768]], "relaxed_in": "r²SCAN", "before_relaxation": {"source": "a calculated one from the Alexandria database", "space_group": "I-4m2", "cell": {"a": 3.908, "c": 9.643}, "sites": [["Zr", "2a", 0, 0, 0], ["Co", "2c", 0, 0.5, 0.25], ["Ru", "2d", 0, 0.5, 0.75], ["Si", "4e", 0, 0, 0.3775]]}}, "values": {"formation_energy_eV_per_atom": -0.772, "energy_above_hull_meV_per_atom": 32, "cohesive_energy_eV_per_atom": 5.98, "band_gap_eV": 0.0, "states_at_fermi_level_per_eV_per_atom": 0.41, "unenhanced_sommerfeld_coefficient_mJ_per_K2_per_mol_of_atoms": 0.97, "density_g_per_cm3": 7.07, "volume_Å3_per_atom": 14.45, "magnetic_order": "none", "dimensions_of_bonding": 3, "is_polar": false, "nearest_neighbours_Å": {"Co–Si": 2.29, "Ru–Si": 2.29, "Zr–Si": 2.99}, "neighbours": {"Zr": "8 Si at 2.99 Å, 4 Co at 3.08 Å and 4 Ru at 3.08 Å", "Co": "4 Si at 2.29 Å, 4 Ru at 2.75 Å and 4 Zr at 3.08 Å [distorted cuboctahedron]", "Ru": "4 Si at 2.29 Å, 4 Co at 2.75 Å and 4 Zr at 3.08 Å [distorted cuboctahedron]", "Si": "2 Co at 2.29 Å, 2 Ru at 2.29 Å, 1 Si at 2.36 Å and 4 Zr at 2.99 Å"}, "shortest_distances_of_other_pairs_Å": {"Zr–Zr": 3.89, "Co–Co": 3.89, "Ru–Ru": 3.89}, "lowest_mixture_of_other_formulas": [{"formula": "ZrCo2Si2", "space_group": "I4/mmm", "share_of_atoms": 0.5, "formation_energy_eV_per_atom": -0.744, "structure_is_from": "the Materials Project"}, {"formula": "ZrRuSi", "space_group": "Ima2", "share_of_atoms": 0.3, "formation_energy_eV_per_atom": -0.999, "structure_is_by_analogy": true}, {"formula": "RuSi", "space_group": "P2_13", "share_of_atoms": 0.2, "formation_energy_eV_per_atom": -0.66, "structure_is_from": "the Materials Project"}], "energy_above_that_mixture_meV_per_atom": 32}, "notes_on_the_results": {"notes": ["The formation energy is relative to ω-Zr (lower in r²SCAN than its usual form), ferromagnetic fcc Co (lower in r²SCAN than its usual form), hcp Ru and diamond Si.", "The ZrRuSi in the mixture lies 10 meV per atom below a measured form, which is in space group P-62m (COD 1527597).", "No lower state came from starting with parallel or opposed spins."]}, "run_times": {"relaxation_and_ground_state": ["The learned potential PET-OMat, first guess at the structure, which DFT may not use (5 atoms): 10 s on 4 vCPUs (AMD EPYC).", "r²SCAN single point, 9 runs: from 7 s (5 atoms, 512 k-points, light settings) to 26 s (10 atoms, 256 k-points, spin-polarised, light settings) on 4 vCPUs (AMD EPYC), summing to 1.8 min.", "r²SCAN single point (10 atoms, 288 k-points, spin-polarised, light settings): 17 s on 16 vCPUs (AMD EPYC).", "r²SCAN relaxation (5 atoms, 512 k-points, 6 steps): 15 s on 4 vCPUs (AMD EPYC).", "r²SCAN single point with band energies (5 atoms, 576 k-points, bands at 284 k-points): 19 s on 4 vCPUs (AMD EPYC).", "Together these used 15 vCPU-minutes."]}}